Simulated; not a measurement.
{"property": "migration barrier, by several methods", "host": "SnO2", "host_structure": "rutile", "defect": "interstitial Cu", "charge": 1, "unpaired_electrons": 0, "definition": "The highest point of the lowest path that was found on which the guest can travel without end in at least one direction, counted from the defect's lowest form (a form is a relaxed local minimum), at a fixed charge and spin. As for diffusion in equilibrium, the path needn't pass through that form, though a guest that starts there has to get out of it first. The guest may take a host atom's site while that atom stays beside it (within 3.3 Å for the lowest form, unless the path has a lower one, and about 4.7 Å on the way, or 0.3 Å more in the larger cell). It leaves out the energy to form the defect, and any trapping at others. That path is r²SCAN's, for travel along [0 0 1]. A rough first look in r²SCAN tried the charges +2, +1 and 0, and set aside 0, for which it had no lowest form that held its carriers. This one was taken as the lowest of the rest over part of the gap. It needn't be the stable one at a given Fermi level.", "in_every_method": "The structures are r²SCAN's, in fixed supercells on the host's r²SCAN lattice, and the other methods' values are at those. A method shares the doubts of those that it builds on. There is no zero-point, thermal or spin–orbit term, and the two functionals have no added dispersion term. The values are for supercells with no spin polarisation, and a state with opposite moments on two parts of the defect can be lower. A charged cell has a uniform background, and no correction, which would nearly cancel in a barrier.", "check_against_measurements": "The only measured barriers of interstitials in oxides were of H, Li and He in TiO₂, SnO₂ and In₂O₃. The methods agreed far better with each other than with those. The search can miss a lower form or path, which no later method would mend, and a measured barrier can include trapping or be along a harder direction.", "methods": [{"method": "r²SCAN", "program": "dft", "how": "Plane-wave PAW DFT, on the host's r²SCAN lattice, with the supercell fixed and all atoms free. Forms were relaxed from many starts and joined by climbing-image elastic bands, in r²SCAN at 420 eV, in 72 sites with one mean-value k-point. The search then went on from its low forms and hops in 270 sites with one mean-value k-point. In all it took 50 relaxations and 37 bands in r²SCAN. r²SCAN's barrier is from single points on the deciding structures, at 520 eV with 2×2×2 k-points. Those runs were made earlier, and aren't among the times below.", "known_error": "It missed 5 measured barriers in oxides by 0.42 eV on average (at worst 1.16 too low).", "barrier_eV": 0.07}, {"method": "HSE06", "program": "dft", "how": "r²SCAN's value, plus the change from r²SCAN to HSE06 in self-consistent single points, in 72 sites at 520 eV with one mean-value k-point.", "known_error": "It missed 5 measured barriers in oxides by 0.44 eV on average (at worst 1.17 too low).", "doubts": ["Some of these results are doubtful; see the notes after them."], "barrier_eV": 0.0, "notes_on_the_results": {"doubts": ["In this method r²SCAN's two structures are level within 0.03 eV, so they probably aren't its own minimum and saddle, and its own barrier may be higher."]}}, {"method": "RPA+ on r²SCAN's orbitals", "program": "dft", "how": "r²SCAN's value, plus the change from r²SCAN to exact exchange with random-phase correlation and a local short-range correction, evaluated once on r²SCAN's orbitals. That is for the whole cell of 72 sites at 500 eV, without the cores' correlation, at the one k-point (½, ½, 0).", "known_error": "It missed 5 measured barriers in oxides by 0.47 eV on average (at worst 1.16 too low). Another k-point moved its change by up to 0.24 eV in a test with a small gap, and by 0.03 or less in four others.", "barrier_eV": 0.03, "each_run_with_its_scf": ["18.7 minutes on 32 vCPUs, with 20 GiB", "16.9 minutes on 32 vCPUs, with 20 GiB"]}, {"method": "RPA+ on HSE06's orbitals", "program": "dft", "how": "HSE06's value, plus the change from HSE06 to exact exchange with random-phase correlation and a local short-range correction, evaluated once on HSE06's orbitals. That is for the whole cell of 72 sites at 500 eV, without the cores' correlation, at the one k-point (½, ½, 0).", "known_error": "It missed 5 measured barriers in oxides by 0.47 eV on average (at worst 1.16 too low). Other k-points moved its change by up to 0.05 eV in five hops in Si and Ge.", "doubts": ["Some of these results are doubtful; see the notes after them."], "barrier_eV": 0.0, "each_run_with_its_scf": ["23.9 minutes on 32 vCPUs, with 28 GiB", "28.7 minutes on 32 vCPUs, with 28 GiB"], "notes_on_the_results": {"doubts": ["In this method r²SCAN's two structures are level within 0.03 eV, so they probably aren't its own minimum and saddle, and its own barrier may be higher."]}}, {"method": "CCSD(T) embedded in RPA+", "program": "dft", "how": "The value in RPA+ on HSE06's orbitals, plus the change when coupled cluster with singles, doubles and perturbative triples replaces it for 50 electrons on and around 1 Cu and 4 O, in the same cell and at the same k-point. It keeps about 8 to 11 virtual natural orbitals for each occupied one, with an MP2 correction for more. The rest of the crystal stays in RPA+.", "known_error": "It missed 5 measured barriers in oxides by 0.46 eV on average (at worst 1.13 too low). A larger region or more virtual orbitals moved it by up to 0.03 eV in five simple closed-shell hops.", "doubts": ["Some of these results are doubtful; see the notes after them."], "barrier_eV": 0.0, "each_run_with_its_scf_and_rpa": ["49.2 minutes on 32 vCPUs, with 28 GiB", "41.5 minutes on 32 vCPUs, with 28 GiB"], "notes_on_the_results": {"doubts": ["In this method r²SCAN's two structures are level within 0.03 eV, so they probably aren't its own minimum and saddle, and its own barrier may be higher."]}}], "warnings_in_those_runs": {"correlation_precision": "With these settings, the correlated method runs partly below double precision."}, "structures": {"about": "r²SCAN's places in the smaller cell, in Å, of the atoms near the change, at the minimum and then at the saddle, where like atoms are paired by nearness. The saddle needn't lie beside the minimum, so the arrows needn't show a single hop, and an atom's periodic image may be nearer to the guest than the place that is shown. A star marks CCSD(T)'s region.", "unit_cell_ang": [[4.76, 0.0, 0.0], [0.0, 4.76, 0.0], [0.0, 0.0, 3.2]], "supercell_ang": [[9.52, 0.0, 0.0], [0.0, 9.52, 0.0], [4.76, 4.76, 9.601]], "atoms": ["Cu* 0.00 0.00 0.00 → 0.00 0.00 -0.51", "O* 1.02 1.57 0.25 → 1.01 1.55 0.27", "O* -1.02 -1.57 0.25 → -1.01 -1.54 0.27", "O* 1.49 -0.97 -1.32 → 1.54 -1.01 -1.34", "O* -1.50 0.97 -1.31 → -1.54 1.01 -1.33", "O 1.48 -0.94 1.84 → 1.46 -0.91 1.84", "O -1.49 0.94 1.85 → -1.47 0.91 1.84", "Sn 2.55 0.00 0.28 → 2.51 0.01 0.30", "Sn -2.56 0.00 0.28 → -2.52 -0.01 0.30", "Sn 0.02 -2.49 -1.37 → 0.01 -2.52 -1.37", "Sn -0.03 2.49 -1.37 → -0.02 2.52 -1.36", "O 0.90 1.46 -2.91 → 0.91 1.46 -2.90", "O -0.91 -1.46 -2.91 → -0.91 -1.46 -2.90", "Sn 0.01 -2.42 1.89 → 0.00 -2.39 1.88", "Sn -0.02 2.43 1.89 → -0.01 2.39 1.88"]}, "run_times": ["r²SCAN single point, in the DFT code, 2 runs (73 atoms): 9 to 10 s each on 16 vCPUs (AMD EPYC).", "HSE06 single point, in the DFT code, 2 runs (73 atoms): 39 to 45 s each on 16 vCPUs (AMD EPYC).", "RPA+ single point on r²SCAN's orbitals, in the DFT code, 2 runs (73 atoms): 1,019 to 1,126 s each on 32 vCPUs (AMD EPYC).", "RPA+ single point on HSE06's orbitals, in the DFT code, 2 runs (73 atoms): 1,433 to 1,723 s each on 32 vCPUs (AMD EPYC).", "CCSD(T) within RPA+ single point on HSE06's orbitals, in the DFT code, 2 runs (73 atoms): 2,491 to 2,952 s each on 32 vCPUs (AMD EPYC)."]}